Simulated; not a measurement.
{"material": "amorphous SiO₂/largely crystalline HfO₂ with an oxide layer of 75% Ta and 25% Ga", "family": "dipole layers between amorphous silica and largely crystalline hafnia", "design": {"dopant": "Ga", "codopant": "Ta", "share": 75}, "added_cations_1e14_per_cm2": {"Ga": 1.81, "Ta": 5.44}, "method": "Learned potentials made this structure. NEP89 quenched the two films, and PET-MAD relaxed them, and then, with every mass set to 25 u, melted the middle of the stack at 5000 K, held it at 3200 K for 4.5 ps, cooled it to 1400 K in 9 ps and then to 100 K, and relaxed it. r²SCAN at 500 eV (PAW, Γ point, dipole correction) then relaxed it for up to 12 steps, towards 0.12 eV/Å. Atoms tagged 0 stayed where the potentials put them, and those tagged 2 moved as one body. The undoped stacks' and crystalline oxides' values were calculated beforehand in the DFT code, with the same PAW files. A threshold shift is the vacuum step of a blank, which is the same stack with a layer of HfO₂, less this stack's.", "check_against_measurements": "This method missed its check: for six elements, differences between mean shifts were 0.32 V off, where 0.25 was allowed and predicting no change gives 0.44. That supports a large change's direction, and not its size. The other quantities are unchecked. No measured shift was compared for Ga.", "limits": "There is no silicon channel, gate metal or fixed charge, and the layer was put at the interface by hand. The potentials have no explicit long-range electrostatics. PET-MAD's energies favour large dipoles more than r²SCAN's do, so it probably exaggerates differences between layers. The slab's free faces can set its gap. The melt's height is fixed by an assumed volume for each oxide, which the added thickness mostly repeats.", "note": "This is one small glass. Its step scatters from glass to glass by 0.6 to 1.2 V, depending on the layer, so only the mean of many is a prediction. A state's shares are as the DFT code divides it among the atoms, and another division would give other shares.", "zero_of_the_shifts": "The blank only adds HfO₂ to HfO₂, which should shift nothing, yet its vacuum step lies 0.26 ± 0.05 V from that of the stack with no layer, for an unknown cause. So the zero of these shifts is unsure by about that much, and those from the blank were mostly more negative than the measured ones. This layer's mean shift is negative from the blank and positive from the stack with no layer, so the calculation doesn't show which way it moves a threshold.", "threshold_shift_of_all_cells_V": {"mean": -0.124, "standard_error": 0.075, "cells": 127, "mean_from_the_stack_with_no_layer": 0.145}, "r2SCAN": {"vacuum_step_hafnia_less_silica_eV": -1.915, "slab_gap_eV": 3.977, "highest_filled_state_shares": {"O": 0.95, "Si": 0.0, "Hf": 0.05, "Ta": 0.01, "Ga": 0.0}, "lowest_empty_state_shares": {"O": 0.37, "Si": 0.0, "Hf": 0.11, "Ta": 0.52, "Ga": 0.0}, "threshold_shift_V": 0.212, "largest_force_left_eV_per_angstrom": 0.111, "dopants": {"Ga": {"effective_coordination_number": 3.83, "oxygen_bond_angstrom": 1.825, "share_of_its_oxygens_on_Si": 0.5, "share_of_its_oxygens_on_Hf": 0.38}, "Ta": {"effective_coordination_number": 4.81, "oxygen_bond_angstrom": 1.916, "share_of_its_oxygens_on_Si": 0.11, "share_of_its_oxygens_on_Hf": 0.79}}, "Si_O_Si_bridges": 44, "oxygens_on_one_Si": 8, "O_O_bonds": 0}, "structure_from_the_learned_potentials": {"cell_angstrom": [10.5, 10.5, 29.0], "elements": "O O O O O Si Si Si Si O Si Si O O O O O O O O Si Si O O Si Si O O O O Si O O Si Si O O Si O O Si Si Si Si O Si O O O O O O Si Si O O O Si O O O O O Si O O O O O Si O O Hf O Hf Hf Hf Hf O O O O O O O O O O O Hf O O O O O O O O O O O O O O Hf Hf Hf O O O O O Hf Hf Hf O O O O O Hf Hf Hf Hf Hf Hf O Hf O Hf Hf O O O O O Hf Hf O O Hf O O O Ta O O O O O O O Ta Ga O O O Ga O O O O Ta O O Ta Ta Ta O O", "tags": "01101001111001001110010101100011110000111111101110000111000000000011100122111121112121122122212112121221121221212121121212212222112211112122211211111111111111111111111111", "positions_angstrom": [[1.5, 6.109, 8.398], [10.248, 2.091, 11.453], [1.309, 9.537, 12.176], [9.453, 1.032, 5.072], [0.226, 7.188, 12.077], [4.208, 8.184, 6.077], [9.647, 2.476, 5.866], [9.544, 6.352, 11.39], [1.332, 8.148, 11.38], [3.913, 9.24, 10.378], [7.456, 4.122, 9.353], [3.072, 6.487, 8.265], [7.533, 4.379, 7.768], [9.699, 4.806, 11.873], [8.498, 3.562, 5.453], [2.8, 2.696, 7.391], [2.104, 1.403, 9.65], [1.227, 3.793, 10.471], [5.524, 7.4, 11.452], [9.347, 2.106, 7.43], [7.524, 4.675, 6.181], [10.147, 3.607, 10.86], [7.769, 8.031, 7.51], [3.817, 3.115, 10.269], [6.704, 9.218, 7.54], [0.271, 7.078, 8.77], [8.146, 7.055, 11.795], [3.265, 4.152, 5.306], [8.193, 6.123, 5.797], [9.105, 8.671, 5.27], [2.34, 2.615, 10.734], [5.387, 2.991, 12.268], [9.118, 0.5, 9.629], [5.261, 2.51, 10.738], [9.963, 10.041, 5.583], [0.976, 9.902, 5.063], [5.645, 8.907, 6.355], [2.952, 1.328, 8.255], [5.351, 0.856, 10.822], [2.431, 2.162, 12.289], [6.718, 6.305, 11.54], [4.065, 7.686, 10.83], [9.043, 1.037, 11.179], [2.548, 1.763, 13.856], [9.69, 6.385, 9.755], [2.338, 2.895, 5.834], [7.738, 1.877, 11.501], [3.844, 6.626, 9.656], [6.957, 5.43, 10.194], [3.351, 7.867, 7.43], [0.69, 3.065, 5.702], [9.98, 10.101, 7.205], [4.397, 5.188, 5.944], [4.962, 10.27, 9.697], [6.016, 9.243, 9.017], [6.468, 5.432, 12.847], [5.934, 4.643, 5.741], [2.359, 10.478, 5.678], [3.961, 5.355, 7.513], [3.424, 9.337, 5.257], [2.252, 0.192, 7.311], [2.692, 1.472, 5.084], [4.458, 0.77, 8.519], [8.807, 7.499, 6.403], [10.143, 7.243, 7.266], [4.354, 6.725, 5.33], [0.968, 8.23, 9.76], [8.975, 3.649, 9.735], [6.312, 3.016, 9.606], [9.003, 0.622, 7.987], [7.481, 0.161, 7.557], [7.303, 6.128, 15.545], [3.941, 5.0, 23.508], [5.091, 3.248, 23.933], [8.07, 8.728, 19.677], [6.172, 3.509, 17.933], [7.974, 7.754, 16.507], [0.374, 9.103, 16.799], [10.341, 3.258, 23.937], [1.546, 10.138, 20.249], [4.347, 8.847, 19.064], [1.738, 3.24, 20.256], [2.649, 3.256, 23.883], [5.496, 3.836, 16.162], [5.411, 5.0, 22.119], [6.973, 5.355, 18.223], [9.927, 6.95, 16.876], [5.41, 8.501, 22.116], [10.337, 10.257, 23.932], [5.266, 10.211, 14.839], [7.895, 10.256, 23.882], [7.937, 8.505, 21.925], [5.412, 1.503, 22.114], [6.525, 10.181, 20.04], [2.646, 10.253, 23.879], [6.793, 0.602, 13.819], [8.999, 9.136, 17.662], [2.69, 1.508, 21.924], [3.376, 0.933, 18.746], [2.688, 8.507, 21.919], [10.005, 9.113, 14.829], [5.088, 10.252, 23.929], [5.086, 6.75, 23.931], [5.922, 1.761, 18.938], [5.328, 6.685, 18.74], [1.276, 10.258, 22.406], [1.44, 1.459, 19.266], [7.939, 5.004, 21.927], [10.337, 6.754, 23.933], [4.236, 6.982, 17.032], [7.894, 6.758, 23.882], [1.495, 2.724, 17.521], [6.529, 3.252, 22.407], [8.033, 1.492, 19.719], [1.279, 3.258, 22.408], [4.473, 5.764, 14.535], [6.748, 6.806, 20.312], [7.941, 1.507, 21.926], [9.059, 10.299, 20.094], [7.898, 3.256, 23.884], [2.828, 4.898, 19.795], [3.938, 8.501, 23.505], [9.189, 8.505, 23.51], [8.139, 5.241, 19.873], [6.525, 6.752, 22.407], [9.192, 5.004, 23.511], [2.644, 6.757, 23.875], [3.944, 1.502, 23.507], [1.367, 6.585, 20.224], [9.872, 2.147, 17.043], [6.527, 10.253, 22.407], [0.16, 8.507, 22.12], [3.833, 6.686, 20.069], [7.284, 3.411, 20.209], [9.299, 7.062, 19.661], [5.315, 10.485, 16.799], [9.192, 1.507, 23.511], [2.561, 8.388, 19.843], [0.162, 1.511, 22.12], [2.69, 5.002, 21.922], [1.274, 6.756, 22.404], [9.944, 2.007, 19.155], [1.815, 5.243, 18.017], [0.16, 5.006, 22.118], [3.467, 7.079, 15.371], [4.589, 4.554, 18.889], [9.768, 4.746, 18.794], [2.463, 3.115, 14.801], [0.595, 0.425, 17.453], [7.339, 9.094, 15.146], [6.753, 8.054, 18.025], [7.971, 2.427, 17.694], [8.591, 10.333, 14.25], [6.867, 2.305, 13.011], [9.109, 10.426, 12.418], [10.328, 3.812, 15.907], [1.394, 8.098, 18.197], [1.26, 9.558, 13.962], [7.363, 3.41, 14.332], [1.329, 0.825, 14.352], [3.937, 0.973, 14.189], [9.116, 1.132, 15.404], [6.254, 4.889, 14.664], [4.441, 8.502, 14.478], [1.972, 5.844, 15.493], [1.613, 4.088, 16.162], [0.229, 6.325, 18.495], [5.003, 0.121, 18.621], [1.956, 8.578, 15.39], [2.768, 7.456, 11.776]]}, "structure_after_r2SCAN": {"cell_angstrom": [10.5, 10.5, 29.0], "elements": "O O O O O Si Si Si Si O Si Si O O O O O O O O Si Si O O Si Si O O O O Si O O Si Si O O Si O O Si Si Si Si O Si O O O O O O Si Si O O O Si O O O O O Si O O O O O Si O O Hf O Hf Hf Hf Hf O O O O O O O O O O O Hf O O O O O O O O O O O O O O Hf Hf Hf O O O O O Hf Hf Hf O O O O O Hf Hf Hf Hf Hf Hf O Hf O Hf Hf O O O O O Hf Hf O O Hf O O O Ta O O O O O O O Ta Ga O O O Ga O O O O Ta O O Ta Ta Ta O O", "tags": "01101001111001001110010101100011110000111111101110000111000000000011100122111121112121122122212112121221121221212121121212212222112211112122211211111111111111111111111111", "positions_angstrom": [[1.5, 6.109, 8.398], [10.206, 2.141, 11.468], [1.309, 9.607, 12.086], [9.453, 1.032, 5.072], [0.21, 7.266, 12.066], [4.208, 8.184, 6.077], [9.647, 2.476, 5.866], [9.546, 6.398, 11.389], [1.323, 8.196, 11.335], [3.904, 9.263, 10.374], [7.431, 4.17, 9.348], [3.072, 6.487, 8.265], [7.533, 4.379, 7.768], [9.71, 4.857, 11.886], [8.498, 3.562, 5.453], [2.8, 2.696, 7.391], [2.079, 1.416, 9.63], [1.186, 3.82, 10.426], [5.522, 7.459, 11.431], [9.347, 2.106, 7.43], [7.524, 4.675, 6.181], [10.121, 3.652, 10.862], [7.769, 8.031, 7.51], [3.779, 3.146, 10.247], [6.704, 9.218, 7.54], [0.276, 7.085, 8.758], [8.142, 7.1, 11.782], [3.265, 4.152, 5.306], [8.193, 6.123, 5.797], [9.105, 8.671, 5.27], [2.299, 2.644, 10.689], [5.337, 3.003, 12.28], [9.145, 0.51, 9.612], [5.212, 2.548, 10.738], [9.963, 10.041, 5.583], [0.976, 9.902, 5.063], [5.645, 8.907, 6.355], [2.952, 1.328, 8.255], [5.318, 0.892, 10.819], [2.372, 2.188, 12.235], [6.718, 6.366, 11.466], [4.051, 7.71, 10.824], [9.039, 1.058, 11.142], [2.468, 1.755, 13.785], [9.703, 6.409, 9.76], [2.338, 2.895, 5.834], [7.714, 1.871, 11.449], [3.836, 6.638, 9.66], [6.951, 5.534, 10.099], [3.351, 7.867, 7.43], [0.69, 3.065, 5.702], [9.98, 10.101, 7.205], [4.397, 5.188, 5.944], [4.964, 10.285, 9.699], [6.024, 9.258, 9.025], [6.454, 5.412, 12.707], [5.934, 4.643, 5.741], [2.359, 10.478, 5.678], [3.961, 5.355, 7.513], [3.424, 9.337, 5.257], [2.252, 0.192, 7.311], [2.692, 1.472, 5.084], [4.458, 0.77, 8.519], [8.807, 7.499, 6.403], [10.143, 7.243, 7.266], [4.354, 6.725, 5.33], [0.972, 8.252, 9.722], [8.938, 3.695, 9.757], [6.277, 3.087, 9.64], [9.003, 0.622, 7.987], [7.481, 0.161, 7.557], [7.052, 6.07, 15.427], [3.779, 4.928, 23.296], [4.929, 3.177, 23.721], [7.888, 8.653, 19.466], [5.972, 3.434, 17.73], [7.829, 7.679, 16.305], [0.223, 9.081, 16.647], [10.178, 3.187, 23.725], [1.381, 10.071, 20.044], [4.17, 8.755, 18.85], [1.561, 3.176, 20.056], [2.486, 3.185, 23.672], [5.308, 3.75, 15.96], [5.249, 4.928, 21.907], [6.783, 5.27, 18.03], [9.767, 6.882, 16.678], [5.248, 8.43, 21.904], [10.175, 10.186, 23.72], [5.16, 10.126, 14.642], [7.733, 10.184, 23.67], [7.775, 8.434, 21.713], [5.25, 1.431, 21.902], [6.32, 10.084, 19.856], [2.484, 10.182, 23.667], [6.705, 0.577, 13.705], [8.841, 9.064, 17.485], [2.528, 1.437, 21.712], [3.219, 0.861, 18.536], [2.526, 8.435, 21.708], [9.904, 9.069, 14.691], [4.926, 10.18, 23.717], [4.923, 6.678, 23.719], [5.803, 1.643, 18.672], [5.155, 6.619, 18.516], [1.114, 10.186, 22.194], [1.267, 1.392, 19.069], [7.777, 4.932, 21.715], [10.174, 6.683, 23.721], [4.097, 6.901, 16.791], [7.732, 6.687, 23.67], [1.334, 2.695, 17.348], [6.367, 3.181, 22.195], [7.86, 1.438, 19.509], [1.117, 3.187, 22.196], [4.316, 5.695, 14.284], [6.568, 6.733, 20.105], [7.778, 1.436, 21.714], [8.855, 10.237, 19.891], [7.736, 3.184, 23.672], [2.649, 4.828, 19.583], [3.776, 8.43, 23.293], [9.027, 8.433, 23.298], [7.947, 5.163, 19.659], [6.363, 6.68, 22.196], [9.03, 4.933, 23.299], [2.482, 6.685, 23.663], [3.782, 1.43, 23.296], [1.193, 6.514, 20.028], [9.714, 2.162, 16.865], [6.365, 10.182, 22.195], [-0.002, 8.435, 21.908], [3.655, 6.605, 19.842], [7.058, 3.344, 20.009], [9.117, 6.986, 19.481], [5.161, 10.35, 16.598], [9.03, 1.436, 23.299], [2.395, 8.314, 19.639], [-0.0, 1.439, 21.908], [2.528, 4.93, 21.71], [1.112, 6.684, 22.192], [9.766, 1.952, 18.979], [1.632, 5.207, 17.817], [-0.002, 4.934, 21.906], [3.33, 7.025, 15.127], [4.383, 4.453, 18.666], [9.581, 4.676, 18.584], [2.438, 3.11, 14.716], [0.429, 0.4, 17.294], [7.216, 9.004, 14.937], [6.596, 7.975, 17.819], [7.821, 2.441, 17.495], [8.481, 10.27, 14.109], [6.844, 2.281, 12.951], [9.088, 10.393, 12.317], [10.202, 3.778, 15.686], [1.204, 8.033, 18.024], [1.178, 9.59, 13.867], [7.32, 3.402, 14.262], [1.22, 0.854, 14.278], [3.834, 0.919, 14.085], [8.982, 1.067, 15.278], [6.092, 4.816, 14.48], [4.313, 8.446, 14.24], [1.818, 5.827, 15.284], [1.472, 4.083, 15.996], [0.033, 6.273, 18.308], [4.832, 0.026, 18.409], [1.854, 8.572, 15.27], [2.744, 7.484, 11.762]]}, "run_times": ["melt and quench of 2 cells with the learned potential PET-MAD, 64 runs (170 atoms): 2,412 to 5,219 s each on 4 vCPUs (AMD EPYC, Intel Xeon).", "r²SCAN relaxation, 128 runs (170 atoms): 120 to 754 s each on 16 vCPUs (AMD EPYC, Intel Xeon).", "HSE06 single point, 4 runs (170 atoms): 473 to 785 s each on 16 vCPUs (AMD EPYC, Intel Xeon)."]}